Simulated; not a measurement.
{"formula": "ZrMnB4", "space_group": "Pbam", "property": "relaxed structure and formation energy", "method": {"name": "r²SCAN", "program": "dft", "known_error": "On magnetic metals in our tests, it missed measured formation enthalpies by 0.08 eV per atom and volumes by 2% on average. Its competing phases and elements may have used any of our builds. Put on one zero, their energies agreed within 0.13 meV per atom in nine of ten, but about one magnetic run in fifty ended in another state."}, "notes": ["A learned potential took the relaxation's first steps, and DFT finished it. No distortion of lower symmetry was looked for, except any that an order of spins or orbitals brings, so the crystal may be unstable against one.", "The hull is built from a list of measured and predicted phases of these elements, in the same method. Most of those were relaxed by a learned potential and then loosely by DFT, which in a few left the potential's cell as it was.", "In our tests the cohesive energies of 22 transition metals missed by 0.4 eV per atom on average, and a compound carries its elements' errors in proportion.", "The states at the Fermi level are averaged over about 0.1 eV.", "A label such as B1 counts that element's sites, in the structure's order.", "Our list of phases has no other structure of this formula, so none was compared.", "r²SCAN can give a metal moments that are too large, or that the real one lacks, and can choose the wrong order."], "caution": "Some of these results are doubtful; see the notes after them.", "structure": {"cell": {"a": 5.801, "b": 11.226, "c": 3.294}, "sites": [["Zr", "4g", 0.1286, 0.1495, 0], ["Mn", "4g", 0.1313, 0.4126, 0], ["B", "4h", 0.0239, 0.6934, 0.5], ["B", "4h", 0.1148, 0.5477, 0.5], ["B", "4h", 0.1346, 0.9675, 0.5], ["B", "4h", 0.2107, 0.8134, 0.5]], "relaxed_in": "r²SCAN", "before_relaxation": {"source": "a calculated one from the Alexandria database", "space_group": "Pbam", "cell": {"a": 5.79, "b": 11.191, "c": 3.296}, "sites": [["Zr", "4g", 0.1279, 0.1495, 0], ["Mn", "4g", 0.1315, 0.4113, 0], ["B", "4h", 0.0243, 0.6931, 0.5], ["B", "4h", 0.1137, 0.547, 0.5], ["B", "4h", 0.135, 0.968, 0.5], ["B", "4h", 0.2127, 0.8141, 0.5]]}}, "values": {"formation_energy_eV_per_atom": -0.702, "energy_above_hull_meV_per_atom": 0, "cohesive_energy_eV_per_atom": 6.32, "band_gap_eV": 0.0, "states_at_fermi_level_per_eV_per_atom": 0.25, "unenhanced_sommerfeld_coefficient_mJ_per_K2_per_mol_of_atoms": 0.59, "density_g_per_cm3": 5.86, "volume_Å3_per_atom": 8.94, "magnetic_order": "antiferromagnetic", "kind_of_order_is_decided_in_this_method": true, "net_moment_μB_per_formula_unit": 0.0, "dimensions_of_bonding": 3, "is_polar": false, "nearest_neighbours_Å": {"B–B": 1.71, "Mn–B": 2.19, "Zr–B": 2.5}, "neighbours": {"Zr": "14 B at 2.50 to 2.65 Å, 4 Mn (1 at 2.95, 1 at 2.97 and 2 at 3.00 Å) and 5 Zr (2 at 3.29, 1 at 3.67 and 2 at 3.68 Å)", "Mn": "10 B (2 at 2.19, 6 at 2.22 and 2 at 2.24 Å), 1 Mn at 2.48 Å and 4 Zr (1 at 2.95, 1 at 2.97 and 2 at 3.00 Å)", "B1": "3 B (1 at 1.72, 1 at 1.73 and 1 at 1.82 Å), 2 Mn at 2.22 Å and 4 Zr (2 at 2.57 and 2 at 2.65 Å)", "B2": "3 B (2 at 1.71 and 1 at 1.72 Å), 4 Mn (2 at 2.22 and 2 at 2.24 Å) and 2 Zr at 2.50 Å", "B3": "3 B (1 at 1.71, 1 at 1.72 and 1 at 1.79 Å), 2 Mn at 2.22 Å and 4 Zr (2 at 2.60 and 2 at 2.62 Å)", "B4": "3 B (1 at 1.73, 1 at 1.79 and 1 at 1.82 Å), 2 Mn at 2.19 Å and 4 Zr (2 at 2.60 and 2 at 2.64 Å)"}, "lowest_mixture_of_other_formulas": [{"formula": "ZrB2", "space_group": "P6/mmm", "share_of_atoms": 0.5, "formation_energy_eV_per_atom": -1.063, "structure_is_from": "the Materials Project"}, {"formula": "MnB4", "space_group": "Pnnm", "share_of_atoms": 0.278, "formation_energy_eV_per_atom": -0.236, "structure_is_from": "the Materials Project"}, {"formula": "MnB", "space_group": "Pnma", "share_of_atoms": 0.222, "formation_energy_eV_per_atom": -0.468, "structure_is_from": "the Materials Project"}], "energy_above_that_mixture_meV_per_atom": -1}, "notes_on_the_results": {"notes": ["The formation energy is relative to ω-Zr (lower in r²SCAN than its usual form), antiferromagnetic δ-Mn (lower in r²SCAN than its usual form) and α-rhombohedral B.", "The relaxed crystal is itself among the listed phases, one from Alexandria.", "Against the structure on which the magnetic orders were first compared, the lowest one's relaxation strains the crystal by up to 1.0%."]}, "run_times": {"relaxation_and_ground_state": ["The learned potential PET-OMat, first guess at the structure, which DFT may not use (24 atoms): 75 s on 4 vCPUs (AMD EPYC).", "r²SCAN single point, 3 runs (spin-polarised): from 3 s (24 atoms, 40 k-points) to 4 s (48 atoms, 216 k-points) on one H100 GPU, summing to 11 s.", "r²SCAN single point, 10 runs (light settings): from 16 s (24 atoms, 216 k-points) to 2.8 min (24 atoms, 216 k-points, spin-polarised) on 4 vCPUs, summing to 8.8 min.", "r²SCAN single point, 10 runs (spin-polarised): from 11 s (24 atoms, 216 k-points, light settings) to 40 s (48 atoms, 120 k-points, light settings) on 16 vCPUs, summing to 3.6 min.", "r²SCAN relaxation (24 atoms, 180 k-points, spin-polarised, 6 steps): 4 s on one H100 GPU.", "r²SCAN relaxation, 3 runs (6 steps): from 9 s (24 atoms, 180 k-points) to 33 s (48 atoms, 100 k-points, spin-polarised) on 16 vCPUs (AMD EPYC), summing to 70 s.", "r²SCAN single point, 2 runs (48 atoms, spin-polarised, light settings): 34 s (108 k-points) and 50 s (120 k-points) on 16 vCPUs (AMD EPYC).", "r²SCAN single point with band energies (48 atoms, 216 k-points, bands at 110 k-points, spin-polarised): 5 s on one H100 GPU.", "Together these used 2.3 vCPU-hours and 20 s of an H100."]}}